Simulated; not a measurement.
{"formula": "C4H4Ag2O4S", "space_group": "P2_1/c", "property": "electric field gradients and quadrupole couplings", "method": {"name": "r²SCAN+rVV10", "program": "dft", "known_error": "In our tests on 74 crystals, 83 quadrupole couplings of various elements lay typically 10% from the measured ones, and within 25% four times in five, though small ones can be far off."}, "notes": ["The gradients are for atoms at rest. Vzz is the tensor's principal value of largest size. A coupling is the size of eQVzz/h, for the isotope's tabulated quadrupole moment Q (Stone, IAEA, INDC(NDS)-0833, 2021). A site's number counts its element's sites in the structure's order.", "Our tests had no ²H. Where water or a CH₃, NH₃ or NH₄ group turns, a measured coupling is an average, and can be far smaller.", "The remaining notes are on the crystal's structure and ground state.", "r²SCAN+rVV10 puts Cu's and Ag's filled d levels too high, so such a compound's gap is typically 0.6 to 1.1 eV too narrow, and can close."], "caution": "Some of these results are doubtful; see the notes after them.", "values": {"sites": {"Ag1": {"Vzz_1e21_V_per_m2": -9.97, "asymmetry": 0.98}, "Ag2": {"Vzz_1e21_V_per_m2": 11.0, "asymmetry": 0.26}, "H1": {"Vzz_1e21_V_per_m2": 2.62, "asymmetry": 0.04, "isotope": "2H", "quadrupole_coupling_size_MHz": 0.181, "highest_NQR_line_MHz": 0.138}, "H2": {"Vzz_1e21_V_per_m2": 2.68, "asymmetry": 0.05, "isotope": "2H", "quadrupole_coupling_size_MHz": 0.185, "highest_NQR_line_MHz": 0.141}, "H3": {"Vzz_1e21_V_per_m2": 2.66, "asymmetry": 0.05, "isotope": "2H", "quadrupole_coupling_size_MHz": 0.184, "highest_NQR_line_MHz": 0.14}, "H4": {"Vzz_1e21_V_per_m2": 2.7, "asymmetry": 0.05, "isotope": "2H", "quadrupole_coupling_size_MHz": 0.186, "highest_NQR_line_MHz": 0.142}, "C1": {"Vzz_1e21_V_per_m2": 3.57, "asymmetry": 0.24}, "C2": {"Vzz_1e21_V_per_m2": 3.6, "asymmetry": 0.25}, "C3": {"Vzz_1e21_V_per_m2": 2.76, "asymmetry": 0.34}, "C4": {"Vzz_1e21_V_per_m2": 2.72, "asymmetry": 0.33}, "O1": {"Vzz_1e21_V_per_m2": -11.0, "asymmetry": 0.62, "Vzz_axis": "at 84° to its shortest bond (to C)", "isotope": "17O", "quadrupole_coupling_size_MHz": 6.82, "highest_NQR_line_MHz": 1.92}, "O2": {"Vzz_1e21_V_per_m2": -11.1, "asymmetry": 0.68, "Vzz_axis": "at 83° to its shortest bond (to C)", "isotope": "17O", "quadrupole_coupling_size_MHz": 6.88, "highest_NQR_line_MHz": 1.92}, "O3": {"Vzz_1e21_V_per_m2": -10.9, "asymmetry": 0.88, "Vzz_axis": "at 88° to its shortest bond (to C)", "isotope": "17O", "quadrupole_coupling_size_MHz": 6.74, "highest_NQR_line_MHz": 1.82}, "O4": {"Vzz_1e21_V_per_m2": -11.0, "asymmetry": 0.83, "Vzz_axis": "at 85° to its shortest bond (to C)", "isotope": "17O", "quadrupole_coupling_size_MHz": 6.81, "highest_NQR_line_MHz": 1.85}, "S": {"Vzz_1e21_V_per_m2": -19.1, "asymmetry": 0.74, "isotope": "33S", "quadrupole_coupling_size_MHz": 32.1, "highest_NQR_line_MHz": 17.5}}}, "structure": {"cell": {"a": 5.133, "b": 20.441, "c": 6.522, "beta": 109.59}, "sites": [["Ag", "4e", 0.1138, 0.0957, 0.1142], ["Ag", "4e", 0.1703, 0.6528, 0.1256], ["H", "4e", 0.4339, 0.0646, 0.5708], ["H", "4e", 0.4035, 0.564, 0.643], ["H", "4e", 0.4387, 0.6911, 0.5418], ["H", "4e", 0.5049, 0.1943, 0.6756], ["C", "4e", 0.2378, 0.2431, 0.2844], ["C", "4e", 0.2672, 0.5058, 0.238], ["C", "4e", 0.3968, 0.0602, 0.7259], ["C", "4e", 0.4017, 0.1944, 0.7971], ["O", "4e", 0.0088, 0.7477, 0.2233], ["O", "4e", 0.0329, 0.5065, 0.2593], ["O", "4e", 0.3645, 0.1899, 0.287], ["O", "4e", 0.4068, 0.5555, 0.2273], ["S", "4e", 0.1694, 0.1251, 0.7539]], "relaxed_in": "r²SCAN+rVV10", "starting_structure": "a measured one from the Crystallography Open Database"}, "ground_state": {"method": "r²SCAN+rVV10", "program": "dft", "energy_above_hull_meV_per_atom": 204, "magnetic_order": "none"}, "notes_on_the_results": {"notes": ["By Löwdin's projections, O1's p orbital along the axis of Vzz holds 1.80 electrons, and the two across it 1.52 each on average; O2's p orbital along the axis of Vzz holds 1.80 electrons, and the two across it 1.52 each on average; O4's p orbital along the axis of Vzz holds 1.81 electrons, and the two across it 1.54 each on average. These counts move charge from anions to cations, so they compare only between sites with like neighbours, and to about 0.03 electron. In our tests such counts followed large changes of a gradient, but not always those of about 10%.", "Where the asymmetry is near 1, Vzz's sign and axis say little."]}, "run_times": {"this_property": ["r²SCAN+rVV10 single point with electric field gradients (60 atoms, 60 k-points): 34 s on 16 vCPUs (AMD EPYC).", "r²SCAN+rVV10 single point (60 atoms, 60 k-points): 44 s on 16 vCPUs (AMD EPYC).", "Together these used 21 vCPU-minutes."]}}